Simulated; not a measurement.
{"formula": "MgAl2B28", "space_group": "Cm", "property": "spontaneous polarisation and its reversal", "method": {"name": "r²SCAN, with a search for a non-polar structure from which the Berry phase could be followed, at 0 K", "program": "The DFT code, with our own scripts for that search", "known_error": "In our tests on eight crystals a second program repeated the reference's energy within about 4 meV per atom, but those references all had sound paths to their crystals, and lay less than 200 meV per atom above them."}, "notes": ["The reference was relaxed with its symmetry held, and is given with its own axes, origin and order of sites.", "The search went on to far references, which take a large shear, or a shift of over 1.2 Å for some atom or 0.56 Å as a root mean square.", "Of five far references that were found, DFT was given only the one that a learned potential, PET-OMat, chose after relaxing each itself. No value here is the potential's.", "References were sought only in the crystal's primitive cell. An antipolar order that needs a larger cell wasn't tried, and could lie far lower, even below the crystal."], "caution": "Some of these results are doubtful; see the notes after them.", "values": {"spontaneous_polarisation_μC_per_cm2": null, "switching_barrier_upper_bound_meV_per_atom": null, "polar_well_depth_upper_bound_meV_per_atom": null, "ideal_switching_field_upper_bound_MV_per_cm": null, "reference_energy_above_the_crystal_meV_per_atom": 362, "reference_structure": {"space_group": "C2/m", "cell": {"a": 9.622, "b": 10.988, "c": 5.28, "beta": 119.11}, "sites": [["Mg", "2a", 0, 0, 0], ["Al", "4i", 0.2704, 0, 0.6129], ["B", "4g", 0, 0.4193, 0], ["B", "4h", 0, 0.0722, 0.5], ["B", "8j", 0.0016, 0.2002, 0.3246], ["B", "8j", 0.1015, 0.334, 0.8582], ["B", "8j", 0.1303, 0.3113, 0.2543], ["B", "8j", 0.1801, 0.1989, 0.0287], ["B", "8j", 0.198, 0.1718, 0.3876], ["B", "8j", 0.2229, 0.4256, 0.784]]}}, "structure": {"cell": {"a": 9.918, "b": 10.233, "c": 5.872, "beta": 125.71}, "sites": [["Mg", "2a", -0.0014, 0, -0.0022], ["Al", "2a", 0.2778, 0, 0.8629], ["Al", "2a", 0.6148, 0, 0.7989], ["B", "4b", 0.0289, 0.1848, 0.6207], ["B", "4b", 0.0305, 0.1851, 0.3125], ["B", "4b", 0.0442, 0.3356, 0.4803], ["B", "4b", 0.1902, 0.3383, 0.1341], ["B", "4b", 0.2024, 0.1873, 0.298], ["B", "4b", 0.2031, 0.1881, 0.9866], ["B", "4b", 0.2441, 0.403, 0.6787], ["B", "4b", 0.3183, 0.3324, 0.5075], ["B", "4b", 0.3201, 0.3302, 0.0101], ["B", "4b", 0.3422, 0.0852, 0.2818], ["B", "4b", 0.3903, 0.417, 0.3297], ["B", "4b", 0.4104, 0.172, 0.5983], ["B", "4b", 0.4171, 0.1737, 0.1087], ["B", "4b", 0.4847, 0.0996, 0.9223]], "relaxed_in": "r²SCAN", "starting_structure": "a calculated one from the Alexandria database"}, "ground_state": {"method": "r²SCAN", "program": "dft", "energy_above_hull_meV_per_atom": 22, "magnetic_order": "none"}, "notes_on_the_results": {"notes": ["No polarisation or barrier is given. The reference is a non-polar structure halfway to the reversed crystal, but it has no gap, or one under 0.15 eV, in r²SCAN (whose gaps are usually too narrow). Each atom is taken straight to a nearby place of its kind in the reversed copy, so routes on which a group turns far, and most on which layers slide, aren't tried.", "Another reference, in space group C2/m, lies 379 meV per atom above the crystal. It gives no polarisation, since it has no gap, or one under 0.15 eV, in r²SCAN (whose gaps are usually too narrow).", "The reference lies so high that it says little of how firmly the crystal is polar, and no depth is given for the polar well.", "A far one, in space group C2/m, lies 102 meV per atom above the crystal. It gives no polarisation, since it has no gap, or one under 0.15 eV, in r²SCAN (whose gaps are usually too narrow).", "The remaining notes are on the crystal's structure and ground state.", "The crystal lies 22 meV per atom above another structure of this formula, one from the Materials Project in space group P1.", "At its size, the gap in r²SCAN is typically 20 to 40% too narrow, by our tests, and can be under half the real one."]}, "run_times": {"this_property": ["r²SCAN relaxation, 9 runs (31 atoms): from 9 s (75 k-points, 13 steps) to 25 s (168 k-points, 6 steps) on 16 vCPUs, summing to 2.5 min.", "r²SCAN single point, 4 runs (31 atoms): from 18 s (384 k-points) to 42 s (441 k-points) on 16 vCPUs (Intel Xeon), summing to 98 s.", "The learned potential PET-OMat, screening of polarisation-switching paths (31 atoms, 5 paths): 52 s on 4 vCPUs (AMD EPYC).", "Together these used 70 vCPU-minutes."]}}